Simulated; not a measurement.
{"material": "amorphous SiO₂/largely crystalline HfO₂ with an oxide layer of 75% B and 25% Pm", "family": "dipole layers between amorphous silica and largely crystalline hafnia", "design": {"dopant": "B", "codopant": "Pm", "share": 25}, "added_cations_1e14_per_cm2": {"B": 5.44, "Pm": 1.81}, "method": "Learned potentials made this structure. NEP89 quenched the two films, and PET-MAD relaxed them, and then, with every mass set to 25 u, melted the middle of the stack at 5000 K, held it at 3200 K for 4.5 ps, cooled it to 1400 K in 9 ps and then to 100 K, and relaxed it. r²SCAN in our DFT code at 500 eV (PAW, Γ point, dipole correction) then relaxed it for up to 12 steps, towards 0.12 eV/Å. Atoms tagged 0 stayed where the potentials put them, and those tagged 2 moved as one body. The undoped stacks' and crystalline oxides' values were calculated beforehand in our DFT code, with the same PAW files. A threshold shift is the vacuum step of a blank, which is the same stack with a layer of HfO₂, less this stack's. The learned potential is poor for open 4f shells, so it melted La in place of Pm, and only the DFT relaxation tells the two apart. There Pm is trivalent, with its 4f electrons held in the core, so their levels are left out of the gap.", "check_against_measurements": "This method missed its check: for six elements, differences between mean shifts were 0.32 V off, where 0.25 was allowed and predicting no change gives 0.44. That supports a large change's direction, and not its size. The other quantities are unchecked. No measured shift was compared for B. No measured shift was compared for Pm.", "limits": "There is no silicon channel, gate metal or fixed charge, and the layer was put at the interface by hand. The potentials have no explicit long-range electrostatics. PET-MAD's energies favour large dipoles more than r²SCAN's do, so it probably exaggerates differences between layers. The slab's free faces can set its gap. The melt's height is fixed by an assumed volume for each oxide, which the added thickness mostly repeats.", "note": "This is one small glass. Its step scatters from glass to glass by 0.6 to 1.2 V, depending on the layer, so only the mean of many is a prediction. A state's shares are as our DFT code divides it among the atoms, and another division would give other shares.", "caution": "Some of these results are doubtful; see the notes after them.", "zero_of_the_shifts": "The blank only adds HfO₂ to HfO₂, which should shift nothing, yet its vacuum step lies 0.26 ± 0.05 V from that of the stack with no layer, for an unknown cause. So the zero of these shifts is unsure by about that much, and those from the blank were mostly more negative than the measured ones.", "threshold_shift_of_all_cells_V": {"mean": -0.311, "standard_error": 0.077, "cells": 128, "mean_from_the_stack_with_no_layer": -0.047}, "r2SCAN": {"vacuum_step_hafnia_less_silica_eV": -1.261, "slab_gap_eV": 3.959, "highest_filled_state_shares": {"O": 0.95, "Si": 0.01, "Hf": 0.01, "Pm": 0.02, "B": 0.02}, "lowest_empty_state_shares": {"O": 0.4, "Si": 0.0, "Hf": 0.6, "Pm": 0.0, "B": 0.0}, "threshold_shift_V": -0.167, "largest_force_left_eV_per_angstrom": 0.058, "dopants": {"B": {"effective_coordination_number": 2.97, "oxygen_bond_angstrom": 1.367, "share_of_its_oxygens_on_Si": 0.31, "share_of_its_oxygens_on_Hf": 0.31}, "Pm": {"effective_coordination_number": 5.17, "oxygen_bond_angstrom": 2.356, "share_of_its_oxygens_on_Si": 0.2, "share_of_its_oxygens_on_Hf": 0.5}}, "Si_O_Si_bridges": 44, "oxygens_on_one_Si": 8, "O_O_bonds": 0}, "structure_from_the_learned_potentials": {"cell_angstrom": [10.5, 10.5, 29.0], "elements": "O Si Si Si O O O Si O O O Si Si O Si O Si Si Si O Si O O Si O O O Si Si O O O O O Si O O Si O O Si O O O O Si O O Si O O O O Si O Si O O O Si Si O O Si O O O O O O O O O O O O O O O Hf O O O Hf O O O Hf O O Hf O Hf O O O O Hf O O O Hf O O Hf O O Hf Hf Hf O O O Hf O Hf O O O O O Hf Hf Hf Hf O O O Hf Hf O O Hf O O O Hf Hf Hf O Hf O O O O O O Pm O B Pm O B O B O O B O O O B O B", "tags": "00111100000110111001000110100110001110100111110011010100111110001101111012212111111212121221211121122221122121122121221212122111122212221121222111111111111111111111", "positions_angstrom": [[3.377, 3.662, 6.012], [4.443, 4.417, 6.995], [7.113, 6.478, 9.218], [5.669, 3.838, 14.446], [7.592, 7.024, 12.422], [2.371, 7.48, 11.84], [4.053, 10.207, 8.46], [3.452, 9.07, 7.457], [10.32, 10.194, 5.825], [0.429, 7.787, 7.108], [9.6, 4.135, 7.323], [2.615, 0.287, 12.216], [4.685, 10.007, 9.996], [0.727, 4.237, 5.368], [3.428, 5.377, 15.139], [4.079, 3.7, 11.398], [1.036, 8.298, 11.356], [1.226, 7.245, 8.457], [0.24, 4.218, 8.442], [3.645, 5.988, 10.115], [5.361, 7.169, 6.94], [0.87, 9.965, 8.28], [9.397, 2.346, 5.334], [8.515, 7.932, 11.422], [0.25, 1.458, 10.249], [4.699, 8.564, 6.553], [8.171, 1.717, 10.668], [9.644, 3.925, 5.736], [10.428, 0.563, 8.955], [1.429, 9.857, 11.555], [9.009, 10.243, 9.3], [4.219, 6.012, 6.873], [7.773, 5.666, 7.967], [6.551, 6.678, 5.948], [2.498, 3.365, 11.866], [4.081, 4.2, 14.211], [9.862, 3.803, 9.749], [0.819, 9.331, 6.78], [5.864, 2.227, 14.303], [2.749, 7.837, 8.295], [1.814, 3.294, 6.214], [8.26, 7.428, 9.904], [2.213, 1.856, 12.345], [0.57, 10.048, 14.396], [6.006, 4.264, 15.955], [3.849, 7.168, 11.197], [6.019, 4.172, 6.603], [0.948, 5.666, 8.553], [7.827, 0.151, 10.343], [6.257, 10.47, 9.934], [9.992, 1.498, 7.702], [10.052, 7.977, 12.036], [1.41, 1.772, 5.804], [3.54, 4.38, 9.973], [2.364, 9.515, 6.329], [7.235, 5.285, 6.458], [4.929, 6.691, 12.333], [2.031, 3.794, 10.318], [0.704, 7.867, 9.846], [9.6, 2.552, 10.744], [6.378, 5.915, 12.15], [4.112, 3.984, 8.52], [5.928, 7.349, 8.468], [10.37, 1.303, 6.12], [6.543, 5.608, 10.513], [9.728, 3.156, 12.222], [1.483, 3.366, 7.812], [8.049, 9.52, 11.567], [3.871, 0.31, 11.16], [6.458, 4.688, 13.211], [4.511, 8.466, 10.494], [8.346, 4.826, 5.341], [0.436, 9.623, 18.646], [3.492, 5.411, 21.848], [10.491, 0.16, 21.845], [8.901, 1.538, 20.026], [6.991, 7.939, 21.658], [3.749, 4.882, 19.032], [1.679, 4.053, 19.757], [3.634, 7.987, 19.459], [5.268, 6.998, 20.082], [1.74, 1.539, 19.915], [4.579, 6.456, 15.528], [10.492, 3.937, 23.234], [3.461, 7.002, 17.816], [8.74, 2.644, 23.605], [8.796, 1.439, 13.552], [1.741, 1.274, 22.128], [5.172, 1.46, 20.018], [5.241, 7.896, 23.613], [3.492, 3.936, 23.231], [6.803, 6.028, 18.164], [5.243, 1.273, 22.128], [2.951, 4.744, 16.568], [3.441, 1.793, 17.917], [7.14, 1.075, 18.24], [3.49, 2.685, 21.644], [9.041, 0.179, 18.434], [10.434, 5.459, 14.019], [1.745, 5.084, 23.665], [3.491, 0.158, 21.842], [8.741, 6.529, 22.145], [1.741, 2.643, 23.598], [5.791, 9.041, 18.369], [1.887, 5.475, 18.239], [8.742, 10.34, 23.662], [10.492, 5.413, 21.852], [7.058, 7.736, 19.38], [10.49, 9.193, 23.24], [1.844, 0.478, 17.966], [1.792, 7.04, 19.958], [5.242, 2.642, 23.6], [10.484, 2.689, 21.647], [8.98, 5.581, 17.794], [5.242, 5.083, 23.663], [10.334, 7.949, 19.532], [10.482, 7.94, 21.659], [8.739, 7.897, 23.62], [0.229, 6.741, 17.991], [6.99, 2.687, 21.645], [5.576, 3.473, 18.555], [8.741, 1.276, 22.13], [7.075, 2.655, 19.514], [5.244, 6.525, 22.141], [6.993, 3.936, 23.233], [8.578, 9.219, 19.726], [3.376, 9.855, 18.777], [8.554, 3.917, 19.064], [5.14, 0.487, 18.145], [3.492, 9.192, 23.237], [6.994, 5.412, 21.85], [1.743, 10.339, 23.659], [0.012, 2.951, 19.38], [5.24, 10.338, 23.66], [1.739, 7.897, 23.612], [8.743, 5.085, 23.666], [5.106, 5.236, 17.496], [3.51, 2.967, 19.563], [6.992, 9.191, 23.239], [0.179, 4.308, 17.829], [1.742, 6.526, 22.142], [6.992, 0.158, 21.845], [3.489, 7.936, 21.656], [8.79, 6.604, 19.97], [8.452, 7.749, 17.659], [2.163, 6.055, 14.39], [2.265, 10.304, 16.079], [5.048, 8.733, 15.349], [2.897, 10.232, 13.747], [9.48, 4.816, 14.784], [8.786, 9.888, 14.123], [1.696, 4.351, 12.837], [9.204, 2.697, 13.427], [5.305, 0.623, 16.124], [5.821, 0.961, 14.838], [8.935, 5.424, 15.861], [8.657, 9.84, 16.596], [1.831, 10.204, 14.773], [0.022, 1.538, 17.884], [7.275, 8.221, 15.592], [9.084, 3.545, 14.493], [8.093, 8.558, 16.612], [6.237, 10.373, 14.131], [1.241, 5.278, 13.728]]}, "structure_after_r2SCAN": {"cell_angstrom": [10.5, 10.5, 29.0], "elements": "O Si Si Si O O O Si O O O Si Si O Si O Si Si Si O Si O O Si O O O Si Si O O O O O Si O O Si O O Si O O O O Si O O Si O O O O Si O Si O O O Si Si O O Si O O O O O O O O O O O O O O O Hf O O O Hf O O O Hf O O Hf O Hf O O O O Hf O O O Hf O O Hf O O Hf Hf Hf O O O Hf O Hf O O O O O Hf Hf Hf Hf O O O Hf Hf O O Hf O O O Hf Hf Hf O Hf O O O O O O Pm O B Pm O B O B O O B O O O B O B", "tags": "00111100000110111001000110100110001110100111110011010100111110001101111012212111111212121221211121122221122121122121221212122111122212221121222111111111111111111111", "positions_angstrom": [[3.377, 3.662, 6.012], [4.443, 4.417, 6.995], [7.166, 6.537, 9.188], [6.116, 3.915, 14.325], [7.672, 7.128, 12.36], [2.444, 7.484, 11.801], [4.053, 10.207, 8.46], [3.452, 9.07, 7.457], [10.32, 10.194, 5.825], [0.429, 7.787, 7.108], [9.6, 4.135, 7.323], [2.742, 0.346, 12.109], [4.749, 10.039, 9.954], [0.727, 4.237, 5.368], [4.05, 5.665, 14.907], [4.157, 3.681, 11.329], [1.129, 8.33, 11.332], [1.226, 7.245, 8.457], [0.24, 4.218, 8.442], [3.72, 6.025, 10.066], [5.361, 7.169, 6.94], [0.87, 9.965, 8.28], [9.397, 2.346, 5.334], [8.585, 8.032, 11.374], [0.279, 1.462, 10.238], [4.699, 8.564, 6.553], [8.229, 1.753, 10.75], [9.644, 3.925, 5.736], [10.428, 0.563, 8.955], [1.565, 9.883, 11.467], [9.009, 10.28, 9.292], [4.219, 6.012, 6.873], [7.773, 5.666, 7.967], [6.551, 6.678, 5.948], [2.594, 3.384, 11.853], [4.534, 4.304, 14.158], [9.852, 3.797, 9.717], [0.819, 9.331, 6.78], [6.356, 2.323, 14.123], [2.749, 7.837, 8.295], [1.814, 3.294, 6.214], [8.298, 7.533, 9.852], [2.23, 1.876, 12.241], [0.976, 9.9, 14.371], [6.543, 4.43, 15.788], [3.933, 7.187, 11.168], [6.019, 4.172, 6.603], [0.948, 5.666, 8.553], [7.86, 0.212, 10.354], [6.32, 10.495, 9.882], [9.992, 1.498, 7.702], [10.12, 8.119, 12.021], [1.41, 1.772, 5.804], [3.574, 4.423, 9.966], [2.364, 9.515, 6.329], [7.235, 5.285, 6.458], [5.03, 6.643, 12.245], [2.045, 3.921, 10.372], [0.72, 7.863, 9.852], [9.665, 2.581, 10.757], [6.523, 5.975, 12.07], [4.112, 3.984, 8.52], [5.928, 7.349, 8.468], [10.37, 1.303, 6.12], [6.663, 5.639, 10.458], [9.921, 3.307, 12.158], [1.483, 3.366, 7.812], [8.132, 9.61, 11.575], [3.974, 0.433, 11.051], [6.808, 4.734, 13.051], [4.569, 8.519, 10.508], [8.346, 4.826, 5.341], [1.225, 10.155, 18.431], [4.351, 5.946, 21.608], [11.35, 0.695, 21.605], [9.723, 2.03, 19.78], [7.85, 8.473, 21.418], [4.532, 5.444, 18.816], [2.493, 4.553, 19.554], [4.486, 8.454, 19.192], [6.116, 7.508, 19.865], [2.569, 2.055, 19.688], [5.254, 6.741, 15.092], [11.351, 4.472, 22.994], [4.569, 7.568, 17.466], [9.599, 3.178, 23.365], [9.39, 1.582, 13.654], [2.601, 1.808, 21.888], [6.014, 1.959, 19.794], [6.1, 8.43, 23.373], [4.351, 4.47, 22.991], [7.563, 6.558, 17.875], [6.102, 1.807, 21.888], [3.687, 5.234, 16.441], [4.27, 2.291, 17.706], [7.922, 1.609, 17.968], [4.349, 3.219, 21.404], [9.826, 0.696, 18.145], [10.906, 5.759, 13.98], [2.604, 5.618, 23.425], [4.351, 0.692, 21.602], [9.601, 7.064, 21.905], [2.6, 3.178, 23.358], [6.63, 9.495, 18.08], [2.641, 5.946, 18.045], [9.601, 10.874, 23.422], [11.352, 5.948, 21.612], [7.885, 8.228, 19.165], [11.35, 9.727, 23.0], [2.631, 0.986, 17.726], [2.657, 7.566, 19.66], [6.101, 3.177, 23.36], [11.343, 3.223, 21.407], [9.766, 6.042, 17.642], [6.101, 5.617, 23.423], [11.145, 8.475, 19.266], [11.342, 8.474, 21.419], [9.598, 8.431, 23.38], [1.052, 7.221, 17.758], [7.849, 3.221, 21.405], [6.372, 4.04, 18.47], [9.6, 1.811, 21.89], [7.894, 3.142, 19.299], [6.103, 7.059, 21.901], [7.852, 4.47, 22.993], [9.374, 9.747, 19.452], [4.186, 10.321, 18.525], [9.366, 4.43, 18.92], [5.93, 0.958, 17.944], [4.351, 9.726, 22.997], [7.853, 5.946, 21.61], [2.602, 10.873, 23.419], [0.828, 3.427, 19.179], [6.1, 10.873, 23.42], [2.598, 8.431, 23.372], [9.603, 5.619, 23.426], [5.874, 5.658, 17.26], [4.336, 3.494, 19.341], [7.851, 9.725, 22.999], [0.973, 4.787, 17.634], [2.601, 7.06, 21.902], [7.852, 0.693, 21.605], [4.348, 8.471, 21.416], [9.611, 7.113, 19.751], [9.362, 8.194, 17.511], [2.689, 6.216, 14.232], [2.668, 10.724, 15.896], [5.955, 8.848, 15.633], [3.182, 10.349, 13.59], [9.964, 5.059, 14.713], [9.286, 9.991, 13.92], [2.005, 4.309, 13.004], [9.645, 2.863, 13.447], [5.846, 0.819, 15.968], [6.349, 1.065, 14.67], [9.425, 5.682, 15.784], [9.344, 10.264, 16.382], [2.209, 10.313, 14.654], [0.825, 2.054, 17.656], [8.166, 8.459, 15.457], [9.607, 3.77, 14.472], [8.95, 8.946, 16.452], [6.793, 10.442, 14.062], [1.695, 5.428, 13.711]]}, "notes_on_the_results": {"known_limit": "Where our DFT code holds a lanthanide's 4f shell in the core, it uses pslibrary's PAW files with an added f projector. That projector was set by agreement with VASP, so a repeat in VASP isn't wholly independent. "}, "run_times": ["melt and quench of 2 cells with the learned potential PET-MAD, 64 runs (164 atoms): 3,337 to 7,454 s each on 4 vCPUs (AMD EPYC).", "r²SCAN relaxation in our DFT code, 128 runs (164 atoms): 127 to 736 s each on 16 vCPUs (AMD EPYC, Intel Xeon).", "HSE06 single point in our DFT code, 4 runs (164 atoms): 388 to 731 s each on 16 vCPUs (AMD EPYC, Intel Xeon)."]}